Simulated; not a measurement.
{"formula": "Na3PuV2S6", "space_group": "C2/m", "property": "Bader charges", "method": {"name": "r²SCAN, with Bader's analysis of the density", "program": "our DFT code", "known_error": "In our tests on over 100 crystals, our DFT code's and VASP's mean charges of an element differed by 0.01 e in the median, and by about 0.3 e at most, in perchlorates, where our DFT code's match a calculation with all the electrons."}, "notes": ["A Bader charge is not an oxidation state: in a salt it's usually smaller, and in an alloy it also counts how the atoms share the space.", "Our own script averages the atoms' charges, and gives any maximum of the density on a bond between two like atoms of a non-metal or metalloid to those atoms.", "The values leave out spin–orbit coupling.", "The remaining notes are on the crystal's structure and ground state.", "A partly filled 5f shell has several states in r²SCAN, and a calculation can end in one that is up to 0.1 eV per atom above the lowest, with another gap and another ranking of the magnetic orders.", "r²SCAN puts the filled 5f levels of plutonium too high and the empty ones too low, so the real gap may be much wider than r²SCAN's.", "r²SCAN can choose the wrong magnetic order, or give one to a crystal that really has none."], "caution": "The crystal's structure or ground state is in some doubt; see the notes after the results.", "values": {"mean_charges_e": {"Na": 0.86, "Pu": 1.86, "V": 1.48, "S": -1.23}, "mean_basin_volumes_Å3": {"Na": 9.0, "Pu": 18.7, "V": 10.4, "S": 28.2}}, "structure": {"cell": {"a": 6.404, "b": 11.161, "c": 6.942, "beta": 108.21}, "sites": [["Na", "2a", 0, 0, 0], ["Na", "4g", 0, 0.3375, 0], ["Pu", "2d", 0, 0.5, 0.5], ["V", "4h", 0, 0.1663, 0.5], ["S", "4i", 0.2152, 0, 0.7148], ["S", "8j", 0.2504, 0.1791, 0.2873]], "relaxed_in": "r²SCAN", "starting_structure": "a calculated one from the Alexandria database"}, "ground_state": {"method": "r²SCAN", "program": "our DFT code", "energy_above_hull_meV_per_atom": 3, "magnetic_order": "ferromagnetic"}, "notes_on_the_results": {"notes": ["The remaining notes are on the crystal's structure and ground state.", "The ground state's moments on plutonium are the spins alone, without the orbital moments that spin–orbit coupling brings. The real moments on plutonium, and their order, may be quite different, or they may vanish."]}, "run_times": {"this_property": ["Our DFT code, r²SCAN single point with Bader charges (12 atoms, 8×8×8 k-mesh, spin-polarised): 74 s on 16 vCPUs (AMD EPYC)."]}}